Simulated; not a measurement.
{"material": "amorphous Y₀.₇La₀.₃O₁.₅ on GaN", "family": "amorphous insulators on GaN and silicon carbide", "design": {"channel": "GaN", "host": "Y", "guest": "La", "share": 0.3, "nitrogen": 0}, "what": "one periodic stack of amorphous Y₀.₇La₀.₃O₁.₅ and GaN(0001), with two interfaces", "formula": "Ga120La12Y28H18N120O69", "method": "Quenched from the melt with the learned potential PET-MAD, and partly relaxed in r²SCAN with the channel's inner planes held. The barriers use this stack's line-up, HSE06 edges for the channel, and dielectric-dependent PBE0 edges for the vibrating glass. The channel is two mirrored halves, whose backs are capped with hydrogen and face each other across a gap.", "check_against_measurements": {"summary": "Barriers for holes were compared with 18 photoemission values from three groups, mostly of simple oxides on GaN. A change of insulator within one group's values was 0.63 eV off, against 1.03 eV for predicting no change, but among the metal oxides alone it was hardly better than predicting no change. Barriers for electrons failed the same check (1.6 eV off, no better than no change), and oxynitrides, the interface's own dipole and the other properties are unchecked.", "properties": {"barrier for holes": {"bar": "missed, with an error in a change of 0.63 eV, where 0.5 was allowed and predicting no change gives 1.03", "least_change_taken_as_resolved": "0.65 eV"}}, "failed": {"barrier for electrons": "an error in a change of 1.63 eV, against a bar of 0.50 and 1.60 for predicting no change"}}, "known_limit": "Against 12 measured cases on GaN and SiC, ten of this method's conduction edges were within about 0.8 eV, as often high as low. MgO's was about 3 eV too low, and that of an oxide of Al and Ti 1.5 eV too high. So a change in the barrier for electrons between insulators was no better than predicting none.", "caveats": ["By our own rule, a cell is partly crystallised if its cations' strongest Bragg peak is over half a perfect crystal's. Glassy ones have 0.15 to 0.4 of it, and some lie between.", "The hybrid's gaps of these glasses can miss those of real films by about 2 eV either way. Silica's is 9.9 eV against a measured 8.9 (Afanas'ev and Stesmans, 2000), and MgO's barriers on GaN are 2.3 eV for holes and 0.1 for electrons, against a measured 1.2 and 2.8 (Supardan and colleagues, 2019)."], "quench_ps": 13.8, "partly_crystallised": false, "strongest_bragg_peak_of_the_cations": 0.202, "barriers_ev": {"electrons": 0.564, "holes": 1.714}, "r2scan_gap_at_one_k_point_ev": 2.395, "largest_force_left_ev_angstrom": 0.102, "structure_from_learned_potential": {"lattice_angstrom": [[9.567, 5.524, 0.0], [-9.567, 5.524, 0.0], [0.0, 0.0, 48.449]], "sites_fractional": [["Ga", 0.0065, 0.5042, 0.5787], ["Ga", 0.1735, 0.8321, 0.5806], ["Ga", 0.9986, 0.9992, 0.582], ["Ga", 0.1723, 0.3381, 0.581], ["Ga", 0.3356, 0.6666, 0.5768], ["Ga", 0.3357, 0.1656, 0.5824], ["Ga", 0.5023, 0.497, 0.5779], ["Ga", 0.6657, 0.8297, 0.5813], ["Ga", 0.506, 0.0015, 0.58], ["Ga", 0.6735, 0.3328, 0.58], ["Ga", 0.8349, 0.6656, 0.5712], ["Ga", 0.8403, 0.1693, 0.5767], ["N", 0.1704, 0.6699, 0.5647], ["N", 0.3376, 0.0017, 0.5669], ["N", 0.1673, 0.1656, 0.5682], ["N", 0.3365, 0.499, 0.5651], ["N", 0.5048, 0.8351, 0.5658], ["N", 0.5031, 0.3284, 0.5666], ["N", 0.6678, 0.6654, 0.5649], ["N", 0.8341, 0.9957, 0.5665], ["N", 0.6704, 0.1671, 0.5656], ["N", 0.8352, 0.4986, 0.5649], ["N", 0.0046, 0.835, 0.5673], ["N", 0.0082, 0.3391, 0.5654], ["Ga", 0.1671, 0.6675, 0.5252], ["Ga", 0.3346, 0.001, 0.5265], ["Ga", 0.1673, 0.167, 0.527], ["Ga", 0.3328, 0.4991, 0.5253], ["Ga", 0.5011, 0.8343, 0.5258], ["Ga", 0.4999, 0.3315, 0.5262], ["Ga", 0.6647, 0.6668, 0.5246], ["Ga", 0.8333, 0.9985, 0.5261], ["Ga", 0.6664, 0.1663, 0.5256], ["Ga", 0.8331, 0.4974, 0.5245], ["Ga", 0.0033, 0.8364, 0.5254], ["Ga", 0.0021, 0.3346, 0.5255], ["N", 0.0, 0.5, 0.5123], ["N", 0.1667, 0.8333, 0.5123], ["N", 0.0, 0.0, 0.5123], ["N", 0.1667, 0.3333, 0.5123], ["N", 0.3333, 0.6667, 0.5123], ["N", 0.3333, 0.1667, 0.5123], ["N", 0.5, 0.5, 0.5123], ["N", 0.6667, 0.8333, 0.5123], ["N", 0.5, 0.0, 0.5123], ["N", 0.6667, 0.3333, 0.5123], ["N", 0.8333, 0.6667, 0.5123], ["N", 0.8333, 0.1667, 0.5123], ["Ga", 0.0, 0.5, 0.4719], ["Ga", 0.1667, 0.8333, 0.4719], ["Ga", 0.0, 0.0, 0.4719], ["Ga", 0.1667, 0.3333, 0.4719], ["Ga", 0.3333, 0.6667, 0.4719], ["Ga", 0.3333, 0.1667, 0.4719], ["Ga", 0.5, 0.5, 0.4719], ["Ga", 0.6667, 0.8333, 0.4719], ["Ga", 0.5, 0.0, 0.4719], ["Ga", 0.6667, 0.3333, 0.4719], ["Ga", 0.8333, 0.6667, 0.4719], ["Ga", 0.8333, 0.1667, 0.4719], ["N", 0.1667, 0.6667, 0.4587], ["N", 0.3333, 1.0, 0.4587], ["N", 0.1667, 0.1667, 0.4587], ["N", 0.3333, 0.5, 0.4587], ["N", 0.5, 0.8333, 0.4587], ["N", 0.5, 0.3333, 0.4587], ["N", 0.6667, 0.6667, 0.4587], ["N", 0.8333, 1.0, 0.4587], ["N", 0.6667, 0.1667, 0.4587], ["N", 0.8333, 0.5, 0.4587], ["N", 0.0, 0.8333, 0.4587], ["N", 1.0, 0.3333, 0.4587], ["Ga", 0.1667, 0.6667, 0.4183], ["Ga", 0.3333, 1.0, 0.4183], ["Ga", 0.1667, 0.1667, 0.4183], ["Ga", 0.3333, 0.5, 0.4183], ["Ga", 0.5, 0.8333, 0.4183], ["Ga", 0.5, 0.3333, 0.4183], ["Ga", 0.6667, 0.6667, 0.4183], ["Ga", 0.8333, 1.0, 0.4183], ["Ga", 0.6667, 0.1667, 0.4183], ["Ga", 0.8333, 0.5, 0.4183], ["Ga", 0.0, 0.8333, 0.4183], ["Ga", 1.0, 0.3333, 0.4183], ["N", 0.0, 0.5, 0.4051], ["N", 0.1667, 0.8333, 0.4051], ["N", 0.0, 0.0, 0.4051], ["N", 0.1667, 0.3333, 0.4051], ["N", 0.3333, 0.6667, 0.4051], ["N", 0.3333, 0.1667, 0.4051], ["N", 0.5, 0.5, 0.4051], ["N", 0.6667, 0.8333, 0.4051], ["N", 0.5, 0.0, 0.4051], ["N", 0.6667, 0.3333, 0.4051], ["N", 0.8333, 0.6667, 0.4051], ["N", 0.8333, 0.1667, 0.4051], ["Ga", 0.0, 0.5, 0.3647], ["Ga", 0.1667, 0.8333, 0.3647], ["Ga", 0.0, 0.0, 0.3647], ["Ga", 0.1667, 0.3333, 0.3647], ["Ga", 0.3333, 0.6667, 0.3647], ["Ga", 0.3333, 0.1667, 0.3647], ["Ga", 0.5, 0.5, 0.3647], ["Ga", 0.6667, 0.8333, 0.3647], ["Ga", 0.5, 0.0, 0.3647], ["Ga", 0.6667, 0.3333, 0.3647], ["Ga", 0.8333, 0.6667, 0.3647], ["Ga", 0.8333, 0.1667, 0.3647], ["N", 0.1667, 0.6667, 0.3515], ["N", 0.3333, 1.0, 0.3515], ["N", 0.1667, 0.1667, 0.3515], ["N", 0.3333, 0.5, 0.3515], ["N", 0.5, 0.8333, 0.3515], ["N", 0.5, 0.3333, 0.3515], ["N", 0.6667, 0.6667, 0.3515], ["N", 0.8333, 1.0, 0.3515], ["N", 0.6667, 0.1667, 0.3515], ["N", 0.8333, 0.5, 0.3515], ["N", 0.0, 0.8333, 0.3515], ["N", 1.0, 0.3333, 0.3515], ["H", 0.3333, 1.0, 0.3304], ["H", 0.1667, 0.1667, 0.3304], ["H", 0.3333, 0.5, 0.3304], ["H", 0.5, 0.8333, 0.3304], ["H", 0.6667, 0.6667, 0.3304], ["H", 0.6667, 0.1667, 0.3304], ["H", 0.8333, 0.5, 0.3304], ["H", 0.0, 0.8333, 0.3304], ["H", 1.0, 0.3333, 0.3304], ["Ga", 0.9997, 0.4984, 0.0001], ["Ga", 0.1643, 0.835, 0.9992], ["Ga", 0.9935, 0.9986, 0.9997], ["Ga", 0.1633, 0.3284, 0.9986], ["Ga", 0.3292, 0.6665, 0.9981], ["Ga", 0.3304, 0.166, 0.0003], ["Ga", 0.4928, 0.4985, 0.0], ["Ga", 0.6652, 0.8356, 0.0001], ["Ga", 0.498, 0.9997, 0.007], ["Ga", 0.6612, 0.3344, 0.9971], ["Ga", 0.8309, 0.665, 0.9984], ["Ga", 0.8341, 0.1694, 0.001], ["N", 0.1645, 0.6687, 0.0129], ["N", 0.3308, 0.9991, 0.0138], ["N", 0.1629, 0.1631, 0.0134], ["N", 0.3281, 0.4997, 0.013], ["N", 0.4965, 0.8316, 0.0134], ["N", 0.4982, 0.3336, 0.0129], ["N", 0.664, 0.6661, 0.0124], ["N", 0.8294, 0.001, 0.014], ["N", 0.664, 0.1698, 0.0129], ["N", 0.8292, 0.4971, 0.0121], ["N", 0.9953, 0.8318, 0.0128], ["N", 0.0004, 0.3337, 0.0138], ["Ga", 0.1667, 0.667, 0.053], ["Ga", 0.331, 0.9997, 0.0544], ["Ga", 0.1658, 0.1666, 0.0533], ["Ga", 0.3322, 0.4996, 0.053], ["Ga", 0.4993, 0.8308, 0.0541], ["Ga", 0.5004, 0.3337, 0.0531], ["Ga", 0.6668, 0.6662, 0.053], ["Ga", 0.8333, 0.0001, 0.0537], ["Ga", 0.6682, 0.1694, 0.054], ["Ga", 0.8329, 0.4998, 0.0527], ["Ga", 0.999, 0.8329, 0.0531], ["Ga", 0.0013, 0.334, 0.0536], ["N", 0.0, 0.5, 0.0668], ["N", 0.1667, 0.8333, 0.0668], ["N", 0.0, 0.0, 0.0668], ["N", 0.1667, 0.3333, 0.0668], ["N", 0.3333, 0.6667, 0.0668], ["N", 0.3333, 0.1667, 0.0668], ["N", 0.5, 0.5, 0.0668], ["N", 0.6667, 0.8333, 0.0668], ["N", 0.5, 0.0, 0.0668], ["N", 0.6667, 0.3333, 0.0668], ["N", 0.8333, 0.6667, 0.0668], ["N", 0.8333, 0.1667, 0.0668], ["Ga", 0.0, 0.5, 0.1072], ["Ga", 0.1667, 0.8333, 0.1072], ["Ga", 0.0, 0.0, 0.1072], ["Ga", 0.1667, 0.3333, 0.1072], ["Ga", 0.3333, 0.6667, 0.1072], ["Ga", 0.3333, 0.1667, 0.1072], ["Ga", 0.5, 0.5, 0.1072], ["Ga", 0.6667, 0.8333, 0.1072], ["Ga", 0.5, 0.0, 0.1072], ["Ga", 0.6667, 0.3333, 0.1072], ["Ga", 0.8333, 0.6667, 0.1072], ["Ga", 0.8333, 0.1667, 0.1072], ["N", 0.1667, 0.6667, 0.1204], ["N", 0.3333, 1.0, 0.1204], ["N", 0.1667, 0.1667, 0.1204], ["N", 0.3333, 0.5, 0.1204], ["N", 0.5, 0.8333, 0.1204], ["N", 0.5, 0.3333, 0.1204], ["N", 0.6667, 0.6667, 0.1204], ["N", 0.8333, 1.0, 0.1204], ["N", 0.6667, 0.1667, 0.1204], ["N", 0.8333, 0.5, 0.1204], ["N", 0.0, 0.8333, 0.1204], ["N", 1.0, 0.3333, 0.1204], ["Ga", 0.1667, 0.6667, 0.1608], ["Ga", 0.3333, 1.0, 0.1608], ["Ga", 0.1667, 0.1667, 0.1608], ["Ga", 0.3333, 0.5, 0.1608], ["Ga", 0.5, 0.8333, 0.1608], ["Ga", 0.5, 0.3333, 0.1608], ["Ga", 0.6667, 0.6667, 0.1608], ["Ga", 0.8333, 1.0, 0.1608], ["Ga", 0.6667, 0.1667, 0.1608], ["Ga", 0.8333, 0.5, 0.1608], ["Ga", 0.0, 0.8333, 0.1608], ["Ga", 1.0, 0.3333, 0.1608], ["N", 0.0, 0.5, 0.174], ["N", 0.1667, 0.8333, 0.174], ["N", 0.0, 0.0, 0.174], ["N", 0.1667, 0.3333, 0.174], ["N", 0.3333, 0.6667, 0.174], ["N", 0.3333, 0.1667, 0.174], ["N", 0.5, 0.5, 0.174], ["N", 0.6667, 0.8333, 0.174], ["N", 0.5, 0.0, 0.174], ["N", 0.6667, 0.3333, 0.174], ["N", 0.8333, 0.6667, 0.174], ["N", 0.8333, 0.1667, 0.174], ["Ga", 0.0, 0.5, 0.2144], ["Ga", 0.1667, 0.8333, 0.2144], ["Ga", 0.0, 0.0, 0.2144], ["Ga", 0.1667, 0.3333, 0.2144], ["Ga", 0.3333, 0.6667, 0.2144], ["Ga", 0.3333, 0.1667, 0.2144], ["Ga", 0.5, 0.5, 0.2144], ["Ga", 0.6667, 0.8333, 0.2144], ["Ga", 0.5, 0.0, 0.2144], ["Ga", 0.6667, 0.3333, 0.2144], ["Ga", 0.8333, 0.6667, 0.2144], ["Ga", 0.8333, 0.1667, 0.2144], ["N", 0.1667, 0.6667, 0.2276], ["N", 0.3333, 1.0, 0.2276], ["N", 0.1667, 0.1667, 0.2276], ["N", 0.3333, 0.5, 0.2276], ["N", 0.5, 0.8333, 0.2276], ["N", 0.5, 0.3333, 0.2276], ["N", 0.6667, 0.6667, 0.2276], ["N", 0.8333, 1.0, 0.2276], ["N", 0.6667, 0.1667, 0.2276], ["N", 0.8333, 0.5, 0.2276], ["N", 0.0, 0.8333, 0.2276], ["N", 1.0, 0.3333, 0.2276], ["H", 0.3333, 1.0, 0.2487], ["H", 0.1667, 0.1667, 0.2487], ["H", 0.3333, 0.5, 0.2487], ["H", 0.5, 0.8333, 0.2487], ["H", 0.6667, 0.6667, 0.2487], ["H", 0.6667, 0.1667, 0.2487], ["H", 0.8333, 0.5, 0.2487], ["H", 0.0, 0.8333, 0.2487], ["H", 1.0, 0.3333, 0.2487], ["O", 0.7831, 0.2962, 0.7609], ["Y", 0.6271, 0.5675, 0.698], ["Y", 0.8125, 0.6135, 0.82], ["Y", 0.1478, 0.0299, 0.9373], ["La", 0.8993, 0.5275, 0.6507], ["La", 0.5065, 0.6205, 0.8693], ["O", 0.3337, 0.1582, 0.963], ["La", 0.355, 0.6616, 0.7194], ["O", 0.3246, 0.6704, 0.9607], ["O", 0.5636, 0.8142, 0.7929], ["O", 0.287, 0.2047, 0.9085], ["Y", 0.4979, 0.0748, 0.7014], ["Y", 0.8951, 0.8466, 0.8802], ["O", 0.9229, 0.3058, 0.8495], ["O", 0.9943, 0.7414, 0.8495], ["O", 0.8652, 0.1873, 0.6136], ["O", 0.1591, 0.3172, 0.9611], ["O", 0.44, 0.4807, 0.826], ["O", 0.3372, 0.1628, 0.6212], ["O", 0.0362, 0.8425, 0.9098], ["Y", 0.4487, 0.2887, 0.8224], ["O", 0.7151, 0.8173, 0.9042], ["O", 0.7649, 0.5199, 0.723], ["O", 0.0972, 0.1171, 0.6783], ["O", 0.7101, 0.5739, 0.6567], ["O", 0.3969, 0.694, 0.6724], ["O", 0.0054, 0.784, 0.6688], ["O", 0.2458, 0.4813, 0.8813], ["O", 0.5687, 0.0995, 0.7977], ["O", 0.1962, 0.8492, 0.6184], ["La", 0.2626, 0.2592, 0.7112], ["O", 0.9928, 0.9884, 0.6213], ["O", 0.3306, 0.6629, 0.6143], ["La", 0.203, 0.4917, 0.9349], ["O", 0.9747, 0.9999, 0.9621], ["O", 0.5252, 0.0007, 0.6185], ["La", 0.6524, 0.0274, 0.761], ["O", 0.3955, 0.9028, 0.7355], ["O", 0.3077, 0.9391, 0.6762], ["O", 0.1433, 0.0784, 0.7456], ["O", 0.7591, 0.1521, 0.9092], ["O", 0.9752, 0.0777, 0.9004], ["O", 0.1849, 0.3528, 0.6195], ["Y", 0.3691, 0.5291, 0.6403], ["Y", 0.8208, 0.1084, 0.8715], ["Y", 0.1318, 0.7886, 0.7034], ["O", 0.6641, 0.843, 0.9624], ["O", 0.5464, 0.5126, 0.9044], ["Y", 0.0115, 0.1977, 0.6435], ["O", 0.8521, 0.1166, 0.7961], ["O", 0.004, 0.545, 0.6145], ["O", 0.2691, 0.1338, 0.8447], ["O", 0.9591, 0.0117, 0.8467], ["O", 0.4853, 0.4948, 0.9619], ["O", 0.9589, 0.5247, 0.8083], ["La", 0.1588, 0.6711, 0.7857], ["O", 0.4159, 0.4068, 0.6755], ["O", 0.1171, 0.5895, 0.7074], ["Y", 0.0133, 0.6813, 0.9381], ["O", 0.0912, 0.7992, 0.7475], ["Y", 0.7077, 0.1548, 0.6425], ["Y", 0.6551, 0.6707, 0.9398], ["O", 0.8354, 0.9686, 0.7488], ["Y", 0.8234, 0.329, 0.9366], ["La", 0.8664, 0.7706, 0.7501], ["Y", 0.1658, 0.9867, 0.6457], ["La", 0.1749, 0.2333, 0.8742], ["Y", 0.1092, 0.9342, 0.8272], ["O", 0.2828, 0.579, 0.7663], ["O", 0.0013, 0.4955, 0.962], ["Y", 0.0148, 0.1469, 0.766], ["O", 0.7071, 0.1001, 0.714], ["O", 0.6962, 0.3369, 0.6182], ["La", 0.0816, 0.5439, 0.8611], ["O", 0.1597, 0.8552, 0.9618], ["O", 0.8262, 0.6557, 0.9595], ["Y", 0.7765, 0.9048, 0.8172], ["O", 0.0013, 0.5145, 0.9076], ["O", 0.6744, 0.3845, 0.8199], ["O", 0.7625, 0.7962, 0.6997], ["O", 0.4704, 0.5319, 0.7335], ["Y", 0.4666, 0.3274, 0.9361], ["O", 0.6512, 0.3307, 0.9579], ["O", 0.8268, 0.1793, 0.9637], ["Y", 0.4606, 0.9024, 0.8216], ["Y", 0.5247, 0.3393, 0.6418], ["Y", 0.7996, 0.8185, 0.649], ["Y", 0.4683, 0.5832, 0.7844], ["Y", 0.3601, 0.8274, 0.6405], ["O", 0.9157, 0.318, 0.6687], ["Y", 0.8621, 0.031, 0.7031], ["O", 0.0306, 0.2509, 0.7275], ["O", 0.9311, 0.8473, 0.797], ["O", 0.7229, 0.7181, 0.8454], ["Y", 0.8063, 0.2913, 0.8094], ["O", 0.393, 0.2514, 0.7805], ["O", 0.6867, 0.5981, 0.7797], ["La", 0.9032, 0.3669, 0.7157], ["O", 0.4962, 0.4813, 0.6151], ["O", 0.4352, 0.1915, 0.7269], ["O", 0.6433, 0.9515, 0.8468], ["O", 0.2628, 0.9143, 0.8004], ["La", 0.6183, 0.3726, 0.7586], ["O", 0.799, 0.0175, 0.6609], ["O", 0.6031, 0.235, 0.671], ["Y", 0.2979, 0.028, 0.7606], ["O", 0.6607, 0.7913, 0.6176], ["O", 0.2755, 0.6948, 0.8296], ["Y", 0.8173, 0.0176, 0.9367]]}, "structure_after_r2scan": {"lattice_angstrom": [[9.567, 5.524, 0.0], [-9.567, 5.524, 0.0], [0.0, 0.0, 48.449]], "sites_fractional": [["Ga", 0.0073, 0.5048, 0.5789], ["Ga", 0.1742, 0.8325, 0.5806], ["Ga", 0.9998, 0.9999, 0.5819], ["Ga", 0.1721, 0.3375, 0.5808], ["Ga", 0.337, 0.6668, 0.577], ["Ga", 0.337, 0.1659, 0.5821], ["Ga", 0.5028, 0.4977, 0.5783], ["Ga", 0.6686, 0.8301, 0.5811], ["Ga", 0.5064, 0.0004, 0.5803], ["Ga", 0.6742, 0.3327, 0.5801], ["Ga", 0.8351, 0.6658, 0.5717], ["Ga", 0.8407, 0.1692, 0.5769], ["N", 0.1718, 0.6702, 0.5648], ["N", 0.339, 0.0019, 0.5669], ["N", 0.1686, 0.1661, 0.5681], ["N", 0.3369, 0.4989, 0.5652], ["N", 0.5064, 0.8352, 0.566], ["N", 0.5043, 0.3295, 0.5667], ["N", 0.6678, 0.6647, 0.5648], ["N", 0.836, 0.997, 0.5663], ["N", 0.6707, 0.1667, 0.5659], ["N", 0.8362, 0.499, 0.5651], ["N", 0.0053, 0.8352, 0.5674], ["N", 0.0082, 0.3391, 0.5655], ["Ga", 0.1674, 0.6676, 0.5253], ["Ga", 0.3349, 0.0011, 0.5265], ["Ga", 0.1674, 0.1671, 0.5269], ["Ga", 0.3329, 0.4992, 0.5254], ["Ga", 0.5014, 0.8344, 0.5259], ["Ga", 0.5001, 0.3318, 0.5263], ["Ga", 0.6647, 0.6666, 0.5247], ["Ga", 0.8335, 0.9988, 0.5261], ["Ga", 0.6663, 0.1662, 0.5257], ["Ga", 0.8332, 0.4976, 0.5247], ["Ga", 0.0033, 0.8363, 0.5255], ["Ga", 0.0022, 0.3347, 0.5256], ["N", 0.0, 0.5, 0.5123], ["N", 0.1667, 0.8333, 0.5123], ["N", 0.0, 0.0, 0.5123], ["N", 0.1667, 0.3333, 0.5123], ["N", 0.3333, 0.6667, 0.5123], ["N", 0.3333, 0.1667, 0.5123], ["N", 0.5, 0.5, 0.5123], ["N", 0.6667, 0.8333, 0.5123], ["N", 0.5, 0.0, 0.5123], ["N", 0.6667, 0.3333, 0.5123], ["N", 0.8333, 0.6667, 0.5123], ["N", 0.8333, 0.1667, 0.5123], ["Ga", 0.0, 0.5, 0.4719], ["Ga", 0.1667, 0.8333, 0.4719], ["Ga", 0.0, 0.0, 0.4719], ["Ga", 0.1667, 0.3333, 0.4719], ["Ga", 0.3333, 0.6667, 0.4719], ["Ga", 0.3333, 0.1667, 0.4719], ["Ga", 0.5, 0.5, 0.4719], ["Ga", 0.6667, 0.8333, 0.4719], ["Ga", 0.5, 0.0, 0.4719], ["Ga", 0.6667, 0.3333, 0.4719], ["Ga", 0.8333, 0.6667, 0.4719], ["Ga", 0.8333, 0.1667, 0.4719], ["N", 0.1667, 0.6667, 0.4587], ["N", 0.3333, 1.0, 0.4587], ["N", 0.1667, 0.1667, 0.4587], ["N", 0.3333, 0.5, 0.4587], ["N", 0.5, 0.8333, 0.4587], ["N", 0.5, 0.3333, 0.4587], ["N", 0.6667, 0.6667, 0.4587], ["N", 0.8333, 1.0, 0.4587], ["N", 0.6667, 0.1667, 0.4587], ["N", 0.8333, 0.5, 0.4587], ["N", 0.0, 0.8333, 0.4587], ["N", 1.0, 0.3333, 0.4587], ["Ga", 0.1667, 0.6667, 0.4183], ["Ga", 0.3333, 1.0, 0.4183], ["Ga", 0.1667, 0.1667, 0.4183], ["Ga", 0.3333, 0.5, 0.4183], ["Ga", 0.5, 0.8333, 0.4183], ["Ga", 0.5, 0.3333, 0.4183], ["Ga", 0.6667, 0.6667, 0.4183], ["Ga", 0.8333, 1.0, 0.4183], ["Ga", 0.6667, 0.1667, 0.4183], ["Ga", 0.8333, 0.5, 0.4183], ["Ga", 0.0, 0.8333, 0.4183], ["Ga", 1.0, 0.3333, 0.4183], ["N", 0.0, 0.5, 0.4051], ["N", 0.1667, 0.8333, 0.4051], ["N", 0.0, 0.0, 0.4051], ["N", 0.1667, 0.3333, 0.4051], ["N", 0.3333, 0.6667, 0.4051], ["N", 0.3333, 0.1667, 0.4051], ["N", 0.5, 0.5, 0.4051], ["N", 0.6667, 0.8333, 0.4051], ["N", 0.5, 0.0, 0.4051], ["N", 0.6667, 0.3333, 0.4051], ["N", 0.8333, 0.6667, 0.4051], ["N", 0.8333, 0.1667, 0.4051], ["Ga", 0.0, 0.5, 0.3647], ["Ga", 0.1667, 0.8333, 0.3647], ["Ga", 0.0, 0.0, 0.3647], ["Ga", 0.1667, 0.3333, 0.3647], ["Ga", 0.3333, 0.6667, 0.3647], ["Ga", 0.3333, 0.1667, 0.3647], ["Ga", 0.5, 0.5, 0.3647], ["Ga", 0.6667, 0.8333, 0.3647], ["Ga", 0.5, 0.0, 0.3647], ["Ga", 0.6667, 0.3333, 0.3647], ["Ga", 0.8333, 0.6667, 0.3647], ["Ga", 0.8333, 0.1667, 0.3647], ["N", 0.1667, 0.6667, 0.3515], ["N", 0.3333, 1.0, 0.3515], ["N", 0.1667, 0.1667, 0.3515], ["N", 0.3333, 0.5, 0.3515], ["N", 0.5, 0.8333, 0.3515], ["N", 0.5, 0.3333, 0.3515], ["N", 0.6667, 0.6667, 0.3515], ["N", 0.8333, 1.0, 0.3515], ["N", 0.6667, 0.1667, 0.3515], ["N", 0.8333, 0.5, 0.3515], ["N", 0.0, 0.8333, 0.3515], ["N", 1.0, 0.3333, 0.3515], ["H", 0.3333, 1.0, 0.3304], ["H", 0.1667, 0.1667, 0.3304], ["H", 0.3333, 0.5, 0.3304], ["H", 0.5, 0.8333, 0.3304], ["H", 0.6667, 0.6667, 0.3304], ["H", 0.6667, 0.1667, 0.3304], ["H", 0.8333, 0.5, 0.3304], ["H", 0.0, 0.8333, 0.3304], ["H", 1.0, 0.3333, 0.3304], ["Ga", 0.9988, 0.4987, 0.0001], ["Ga", 0.1633, 0.8353, 0.9991], ["Ga", 0.9927, 0.9991, 0.9997], ["Ga", 0.1632, 0.329, 0.9984], ["Ga", 0.3286, 0.6669, 0.998], ["Ga", 0.3294, 0.166, 0.0004], ["Ga", 0.4922, 0.499, 0.0003], ["Ga", 0.6645, 0.8361, 0.0002], ["Ga", 0.4974, 0.0, 0.0068], ["Ga", 0.6601, 0.3346, 0.9972], ["Ga", 0.8295, 0.6653, 0.9987], ["Ga", 0.8334, 0.17, 0.001], ["N", 0.1639, 0.6691, 0.0128], ["N", 0.3301, 0.9992, 0.0137], ["N", 0.1623, 0.1636, 0.0133], ["N", 0.3275, 0.5001, 0.013], ["N", 0.4958, 0.8319, 0.0134], ["N", 0.4973, 0.3337, 0.0129], ["N", 0.6636, 0.6668, 0.0125], ["N", 0.8289, 0.0016, 0.014], ["N", 0.6635, 0.1704, 0.0129], ["N", 0.8284, 0.4975, 0.0121], ["N", 0.9946, 0.8322, 0.0128], ["N", 0.0003, 0.3342, 0.0137], ["Ga", 0.1665, 0.667, 0.0529], ["Ga", 0.3309, 0.9997, 0.0543], ["Ga", 0.1656, 0.1667, 0.0532], ["Ga", 0.3319, 0.4996, 0.053], ["Ga", 0.4992, 0.831, 0.0541], ["Ga", 0.5003, 0.3337, 0.0531], ["Ga", 0.6667, 0.6664, 0.053], ["Ga", 0.8333, 0.0002, 0.0537], ["Ga", 0.6681, 0.1694, 0.0539], ["Ga", 0.8326, 0.4998, 0.0527], ["Ga", 0.9988, 0.833, 0.053], ["Ga", 0.0013, 0.3341, 0.0535], ["N", 0.0, 0.5, 0.0668], ["N", 0.1667, 0.8333, 0.0668], ["N", 0.0, 0.0, 0.0668], ["N", 0.1667, 0.3333, 0.0668], ["N", 0.3333, 0.6667, 0.0668], ["N", 0.3333, 0.1667, 0.0668], ["N", 0.5, 0.5, 0.0668], ["N", 0.6667, 0.8333, 0.0668], ["N", 0.5, 0.0, 0.0668], ["N", 0.6667, 0.3333, 0.0668], ["N", 0.8333, 0.6667, 0.0668], ["N", 0.8333, 0.1667, 0.0668], ["Ga", 0.0, 0.5, 0.1072], ["Ga", 0.1667, 0.8333, 0.1072], ["Ga", 0.0, 0.0, 0.1072], ["Ga", 0.1667, 0.3333, 0.1072], ["Ga", 0.3333, 0.6667, 0.1072], ["Ga", 0.3333, 0.1667, 0.1072], ["Ga", 0.5, 0.5, 0.1072], ["Ga", 0.6667, 0.8333, 0.1072], ["Ga", 0.5, 0.0, 0.1072], ["Ga", 0.6667, 0.3333, 0.1072], ["Ga", 0.8333, 0.6667, 0.1072], ["Ga", 0.8333, 0.1667, 0.1072], ["N", 0.1667, 0.6667, 0.1204], ["N", 0.3333, 1.0, 0.1204], ["N", 0.1667, 0.1667, 0.1204], ["N", 0.3333, 0.5, 0.1204], ["N", 0.5, 0.8333, 0.1204], ["N", 0.5, 0.3333, 0.1204], ["N", 0.6667, 0.6667, 0.1204], ["N", 0.8333, 1.0, 0.1204], ["N", 0.6667, 0.1667, 0.1204], ["N", 0.8333, 0.5, 0.1204], ["N", 0.0, 0.8333, 0.1204], ["N", 1.0, 0.3333, 0.1204], ["Ga", 0.1667, 0.6667, 0.1608], ["Ga", 0.3333, 1.0, 0.1608], ["Ga", 0.1667, 0.1667, 0.1608], ["Ga", 0.3333, 0.5, 0.1608], ["Ga", 0.5, 0.8333, 0.1608], ["Ga", 0.5, 0.3333, 0.1608], ["Ga", 0.6667, 0.6667, 0.1608], ["Ga", 0.8333, 1.0, 0.1608], ["Ga", 0.6667, 0.1667, 0.1608], ["Ga", 0.8333, 0.5, 0.1608], ["Ga", 0.0, 0.8333, 0.1608], ["Ga", 1.0, 0.3333, 0.1608], ["N", 0.0, 0.5, 0.174], ["N", 0.1667, 0.8333, 0.174], ["N", 0.0, 0.0, 0.174], ["N", 0.1667, 0.3333, 0.174], ["N", 0.3333, 0.6667, 0.174], ["N", 0.3333, 0.1667, 0.174], ["N", 0.5, 0.5, 0.174], ["N", 0.6667, 0.8333, 0.174], ["N", 0.5, 0.0, 0.174], ["N", 0.6667, 0.3333, 0.174], ["N", 0.8333, 0.6667, 0.174], ["N", 0.8333, 0.1667, 0.174], ["Ga", 0.0, 0.5, 0.2144], ["Ga", 0.1667, 0.8333, 0.2144], ["Ga", 0.0, 0.0, 0.2144], ["Ga", 0.1667, 0.3333, 0.2144], ["Ga", 0.3333, 0.6667, 0.2144], ["Ga", 0.3333, 0.1667, 0.2144], ["Ga", 0.5, 0.5, 0.2144], ["Ga", 0.6667, 0.8333, 0.2144], ["Ga", 0.5, 0.0, 0.2144], ["Ga", 0.6667, 0.3333, 0.2144], ["Ga", 0.8333, 0.6667, 0.2144], ["Ga", 0.8333, 0.1667, 0.2144], ["N", 0.1667, 0.6667, 0.2276], ["N", 0.3333, 1.0, 0.2276], ["N", 0.1667, 0.1667, 0.2276], ["N", 0.3333, 0.5, 0.2276], ["N", 0.5, 0.8333, 0.2276], ["N", 0.5, 0.3333, 0.2276], ["N", 0.6667, 0.6667, 0.2276], ["N", 0.8333, 1.0, 0.2276], ["N", 0.6667, 0.1667, 0.2276], ["N", 0.8333, 0.5, 0.2276], ["N", 0.0, 0.8333, 0.2276], ["N", 1.0, 0.3333, 0.2276], ["H", 0.3333, 1.0, 0.2487], ["H", 0.1667, 0.1667, 0.2487], ["H", 0.3333, 0.5, 0.2487], ["H", 0.5, 0.8333, 0.2487], ["H", 0.6667, 0.6667, 0.2487], ["H", 0.6667, 0.1667, 0.2487], ["H", 0.8333, 0.5, 0.2487], ["H", 0.0, 0.8333, 0.2487], ["H", 1.0, 0.3333, 0.2487], ["O", 0.7808, 0.2963, 0.7609], ["Y", 0.6216, 0.5683, 0.6982], ["Y", 0.803, 0.6122, 0.8201], ["Y", 0.1438, 0.0292, 0.9373], ["La", 0.8985, 0.5253, 0.6508], ["La", 0.4992, 0.6231, 0.8698], ["O", 0.3295, 0.1572, 0.963], ["La", 0.3427, 0.6607, 0.7198], ["O", 0.3246, 0.6717, 0.9606], ["O", 0.5548, 0.8123, 0.793], ["O", 0.2834, 0.2034, 0.9085], ["Y", 0.4931, 0.0744, 0.7016], ["Y", 0.8873, 0.844, 0.8803], ["O", 0.9109, 0.3022, 0.8498], ["O", 0.9857, 0.7397, 0.8499], ["O", 0.8625, 0.1839, 0.6137], ["O", 0.1608, 0.3192, 0.9609], ["O", 0.431, 0.4811, 0.8263], ["O", 0.3403, 0.1653, 0.6208], ["O", 0.0277, 0.8409, 0.9101], ["Y", 0.439, 0.2902, 0.8225], ["O", 0.7074, 0.8181, 0.904], ["O", 0.7582, 0.5246, 0.7241], ["O", 0.0959, 0.115, 0.6787], ["O", 0.7088, 0.5707, 0.6574], ["O", 0.3896, 0.6892, 0.6727], ["O", 0.0027, 0.7848, 0.6667], ["O", 0.2406, 0.4838, 0.8818], ["O", 0.5602, 0.0972, 0.7968], ["O", 0.1983, 0.8514, 0.6182], ["La", 0.2608, 0.2631, 0.712], ["O", 0.9982, 0.9925, 0.6212], ["O", 0.3361, 0.6648, 0.6144], ["La", 0.1995, 0.4934, 0.9347], ["O", 0.972, 0.0002, 0.9622], ["O", 0.5239, 0.998, 0.6189], ["La", 0.6461, 0.0252, 0.7606], ["O", 0.3975, 0.9054, 0.7361], ["O", 0.3027, 0.9373, 0.6767], ["O", 0.1398, 0.0828, 0.7467], ["O", 0.7536, 0.1506, 0.9094], ["O", 0.9691, 0.0769, 0.9007], ["O", 0.1816, 0.3505, 0.6193], ["Y", 0.3626, 0.5238, 0.6406], ["Y", 0.8117, 0.1041, 0.8716], ["Y", 0.1209, 0.789, 0.7027], ["O", 0.6622, 0.8428, 0.9626], ["O", 0.5399, 0.5126, 0.9047], ["Y", 0.0095, 0.1957, 0.6436], ["O", 0.8459, 0.1148, 0.7964], ["O", 0.0083, 0.5468, 0.6148], ["O", 0.258, 0.1349, 0.8443], ["O", 0.948, 0.0075, 0.847], ["O", 0.4859, 0.4953, 0.9623], ["O", 0.9501, 0.5221, 0.8092], ["La", 0.149, 0.6699, 0.7863], ["O", 0.4132, 0.4037, 0.6753], ["O", 0.1044, 0.5898, 0.7063], ["Y", 0.0076, 0.6811, 0.9383], ["O", 0.088, 0.8025, 0.7472], ["Y", 0.7065, 0.1521, 0.643], ["Y", 0.6505, 0.6706, 0.9398], ["O", 0.8304, 0.9683, 0.7488], ["Y", 0.8192, 0.3283, 0.9364], ["La", 0.8596, 0.7689, 0.7505], ["Y", 0.1702, 0.9919, 0.6453], ["La", 0.1684, 0.2335, 0.8748], ["Y", 0.1005, 0.9325, 0.8275], ["O", 0.2721, 0.577, 0.7667], ["O", 0.9981, 0.4958, 0.962], ["Y", 0.0084, 0.1492, 0.7658], ["O", 0.7033, 0.0992, 0.7133], ["O", 0.6965, 0.3364, 0.6183], ["La", 0.0697, 0.5419, 0.8608], ["O", 0.1562, 0.8543, 0.9617], ["O", 0.8218, 0.6559, 0.9598], ["Y", 0.7677, 0.9025, 0.8172], ["O", 0.9925, 0.5139, 0.9075], ["O", 0.664, 0.3821, 0.818], ["O", 0.7651, 0.7964, 0.7], ["O", 0.4586, 0.5306, 0.7326], ["Y", 0.4616, 0.3266, 0.9363], ["O", 0.6473, 0.3288, 0.9581], ["O", 0.825, 0.1799, 0.9637], ["Y", 0.4524, 0.9008, 0.8211], ["Y", 0.526, 0.3412, 0.642], ["Y", 0.8066, 0.8183, 0.6495], ["Y", 0.458, 0.581, 0.7846], ["Y", 0.3566, 0.8248, 0.6407], ["O", 0.9125, 0.3139, 0.6684], ["Y", 0.861, 0.031, 0.7031], ["O", 0.0264, 0.2518, 0.7272], ["O", 0.9218, 0.8408, 0.7979], ["O", 0.7148, 0.7159, 0.8457], ["Y", 0.7976, 0.2877, 0.8094], ["O", 0.3866, 0.2563, 0.7807], ["O", 0.676, 0.5983, 0.7799], ["La", 0.8946, 0.3625, 0.7156], ["O", 0.4951, 0.4836, 0.6155], ["O", 0.4311, 0.1906, 0.7274], ["O", 0.6336, 0.9489, 0.8468], ["O", 0.255, 0.9148, 0.8007], ["La", 0.6134, 0.3727, 0.7597], ["O", 0.7994, 0.0152, 0.6609], ["O", 0.6001, 0.2326, 0.6711], ["Y", 0.2932, 0.0284, 0.761], ["O", 0.6752, 0.7939, 0.6171], ["O", 0.2663, 0.6955, 0.8298], ["Y", 0.8132, 0.0174, 0.9368]]}, "definitions": "The barrier for holes is the channel's valence edge less the insulator's, and that for electrons is the insulator's conduction edge less the channel's. By our own rule, the glass's valence edge passes over one filled level for every 20 anions, which in oxides usually puts it 0.2 to 0.7 eV under the highest, and with nitrogen can put it further. Its conduction edge passes over up to as many empty levels that are spread over fewer than ten atoms.", "run_times": ["r²SCAN and HSE06 on the channel's crystal (4 atoms): 11 s on 16 vCPUs (Intel Xeon).", "melt, quench and vibrations of the glass with PET-MAD, 6 runs (100 atoms): 832 to 2,597 s each on 4 vCPUs (AMD EPYC, Intel Xeon).", "r²SCAN relaxation of the glass in the DFT code, 6 runs (100 atoms): 227 to 1,230 s each on 16 vCPUs (AMD EPYC, Intel Xeon).", "levels of the glass in the DFT code, once with HSE06 and twice with dielectric-dependent PBE0, 6 runs (100 atoms): 257 to 432 s each on 16 vCPUs (AMD EPYC, Intel Xeon).", "melt and quench of the insulator on the channel with PET-MAD, 10 runs (277 atoms): 677 to 1,670 s each on 16 vCPUs (AMD EPYC, Intel Xeon).", "r²SCAN relaxation of the stack in the DFT code, 10 runs (367 atoms): 341 to 1,315 s each on 16 vCPUs (Intel Xeon)."]}